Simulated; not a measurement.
{"formula": "MgAl2O4", "space_group": "P3m1", "property": "spin–orbit splittings at the band edges", "method": {"name": "r²SCAN with spin–orbit coupling", "program": "dft", "known_error": "In our tests on 11 semiconductors with no atom heavier than tellurium, r²SCAN's split-off energies were typically 5% under the measured ones (in Carrier and Wei, arXiv:cond-mat/0403409), while its gaps are usually too narrow, and its spin splittings have had only one test against measurement (Sakano et al., arXiv:1205.3005)."}, "notes": ["The bands, and so the gap, were made self-consistent with spin–orbit coupling, with no atom moved.", "The remaining notes are on the crystal's structure and ground state.", "The gap in r²SCAN is typically 20 to 30% too narrow, by our tests."], "values": {"r²SCAN_gap_without_the_coupling_eV": 5.68, "r²SCAN_gap_with_the_coupling_eV": 5.67, "valence_top_at": "Γ", "conduction_bottom_at": "Γ", "valence_spin_splitting_meV": 0, "valence_spin_splitting_coefficient_α_eV_Å": "under 0.05", "conduction_spin_splitting_meV": 0, "conduction_spin_splitting_coefficient_α_eV_Å": "under 0.05"}, "structure": {"cell": {"a": 5.713, "c": 14.005}, "sites": [["Mg", "1a", 0, 0, 0], ["Mg", "1a", 0, 0, 0.2491], ["Mg", "1a", 0, 0, 0.6223], ["Mg", "1b", "1/3", "2/3", 0.3379], ["Mg", "1b", "1/3", "2/3", 0.58], ["Mg", "1c", "2/3", "1/3", 0.9178], ["Al", "1b", "1/3", "2/3", 0.9611], ["Al", "1c", "2/3", "1/3", 0.2931], ["Al", "1c", "2/3", "1/3", 0.6696], ["Al", "3d", 0.1689, 0.8311, 0.7933], ["Al", "3d", 0.5002, 0.4998, 0.1267], ["Al", "3d", 0.8361, 0.1639, 0.458], ["O", "1a", 0, 0, 0.3857], ["O", "1a", 0, 0, 0.8584], ["O", "1b", "1/3", "2/3", 0.1967], ["O", "1b", "1/3", "2/3", 0.7219], ["O", "1c", "2/3", "1/3", 0.0558], ["O", "1c", "2/3", "1/3", 0.5405], ["O", "3d", 0.1539, 0.8461, 0.5301], ["O", "3d", 0.1845, 0.8155, 0.0472], ["O", "3d", 0.481, 0.519, 0.8726], ["O", "3d", 0.5206, 0.4794, 0.3808], ["O", "3d", 0.815, 0.185, 0.2042], ["O", "3d", 0.8369, 0.1631, 0.7171]], "relaxed_in": "r²SCAN", "starting_structure": "a calculated one from the Materials Project"}, "ground_state": {"method": "r²SCAN", "program": "dft", "energy_above_hull_meV_per_atom": 9, "magnetic_order": "none"}, "notes_on_the_results": {"notes": ["Without the coupling, neither edge is a threefold level that lies clear of the other bands, so no split-off energy is given.", "Spins at the valence edge: the band's two branches lie within 1 meV of each other. Near Γ they have no splitting that is linear in k, or one with a coefficient under 0.05 eV Å.", "Spins at the conduction edge: the band's two branches lie within 1 meV of each other. Near Γ they have no splitting that is linear in k, or one with a coefficient under 0.05 eV Å.", "The remaining notes are on the crystal's structure and ground state.", "The crystal lies 9 meV per atom above another structure of this formula, a measured one (COD 9005807) in space group Fd-3m."]}, "run_times": {"this_property": ["r²SCAN+SOC single point with band energies (42 atoms, 36 k-points, with a search for the band edges over many further k-points): 79 s on 16 vCPUs (AMD EPYC)."]}}